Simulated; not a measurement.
{"formula": "KPb2IO6", "space_group": "P2_1/c", "property": "orbital make-up of the electronic states", "method": {"name": "r²SCAN, with Löwdin's projections of the states", "program": "our DFT code", "known_error": "In our tests on 61 crystals, our DFT code and VASP agreed within 0.05 eV on a centre and 1 point on a share nine times in ten, but another choice of orbitals often changes a share by 10 to 60% of itself, and typically moves a centre by 0.1 eV, or by 0.3 for an early metal's d and 0.7 for a metal's p."}, "notes": ["Our DFT code projects the states on free atoms' orbitals, made orthogonal by Löwdin's method, and our own script averages over energy, so counts and shares are approximate.", "A shell's centre is the mean energy of the middle 80% of its filled states, over all its element's atoms, and its marks are the means around their 10% and 90% points. Its count includes its share of the bonds, so a formally empty shell has one too.", "What a shell has below the lowest energy that is counted, as in the 2s bands of N, O and F, is left out, so its count can be short.", "Energies are from the valence-band top, and states are counted down to −12 eV, or −17 for K 3p and Pb 6s. A shell may have gaps between its marks, so its centre is a mean and needn't be a level. Weight in a distant band can pull a mark far out, and the centre too.", "The shares of the highest filled and the lowest empty state are means over any states that are degenerate with them. Those within 0.3 eV can differ, since a flatter band nearby can outweigh that state.", "The rest of the states lies in shells that aren't named, such as most elements' outer s, or in no orbital, as between the atoms. Most metals' empty p shells aren't projected on, so their neighbours' counts and shares take in part of that weight.", "These states are calculated without spin–orbit coupling, which would split I 5p and Pb 6p.", "The remaining notes are on the crystal's structure and ground state.", "The gap in r²SCAN is typically 20 to 30% too narrow, by our tests.", "With spin–orbit coupling a gap in r²SCAN is usually too narrow, so it needn't be nearer the real one than the gap without."], "structure": {"cell": {"a": 5.617, "b": 6.734, "c": 10.213, "beta": 122.97}, "sites": [["K", "2a", 0, 0, 0], ["Pb", "4e", 0.2172, 0.0578, 0.7274], ["I", "2d", 0.5, 0, 0.5], ["O", "4e", 0.2093, 0.1483, 0.4986], ["O", "4e", 0.2453, 0.7146, 0.9135], ["O", "4e", 0.3732, 0.0908, 0.2969]], "relaxed_in": "r²SCAN", "starting_structure": "a calculated one from the Alexandria database"}, "values": {"filled_shells": {"K 3p": {"electrons_per_atom": 6.0, "centre_eV": -11.81, "lower_mark_eV": -12.0, "upper_mark_eV": -11.5}, "Pb 6s": {"electrons_per_atom": 1.8, "centre_eV": -5.35, "lower_mark_eV": -7.1, "upper_mark_eV": -0.3}, "Pb 6p": {"electrons_per_atom": 1.0, "centre_eV": -2.69, "lower_mark_eV": -5.8, "upper_mark_eV": -0.8}, "I 5p": {"electrons_per_atom": 1.4, "centre_eV": -5.85, "lower_mark_eV": -6.6, "upper_mark_eV": -5.4}, "O 2p": {"electrons_per_atom": 5.0, "centre_eV": -2.29, "lower_mark_eV": -6.1, "upper_mark_eV": -0.4}}, "shares_within_0.3_eV_of_the_valence_band_top_percent": {"O 2p": 82, "Pb 6s": 13, "Pb 6p": 3, "the rest": 2}, "shares_within_0.3_eV_of_the_conduction_band_bottom_percent": {"O 2p": 47, "Pb 6p": 20, "Pb 6s": 1, "the rest": 32}, "shares_of_the_highest_filled_state_percent": {"O 2p": 78, "Pb 6s": 16, "Pb 6p": 4, "the rest": 2}, "shares_of_the_lowest_empty_state_percent": {"O 2p": 43, "Pb 6p": 25, "the rest": 32}}, "ground_state": {"method": "r²SCAN", "program": "our DFT code", "energy_above_hull_meV_per_atom": 0, "magnetic_order": "none"}, "notes_on_the_results": {"notes": ["The highest energy at which K 3p holds most of the states is −11.67 eV, and the next band begins 0.45 eV above that."]}, "run_times": {"this_property": ["Our DFT code, r²SCAN single point with density of states (20 atoms, 60 k-points, 630-point k-mesh for the density of states): 46 s on 16 vCPUs (Intel Xeon)."]}}